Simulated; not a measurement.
{"formula": "CaSiN2", "space_group": "Pbca", "property": "the band gap in the modified Becke–Johnson potential, a semilocal stand-in for a hybrid", "method": {"name": "the mBJ potential, starting from the crystal as relaxed in r²SCAN", "program": "VASP 6.6.1", "run_in": "mBJ", "in_general": "Tran and Blaha's potential (2009) is made for gaps. It is self-consistent on the ground state's structure and magnetic order, without spin–orbit coupling. In our tests against measured gaps, it erred by 0.2 eV without bias for 29 common s–p semiconductors, where r²SCAN was 0.55 too low. mBJ averaged 0.7 too low for wide-gap insulators, 0.4 for empty d shells and 1.3 for copper(I). Open d shells can be far off. VASP gives the potential and its levels, and our own scripts find the band edges.", "caveats": ["The authors of mBJ fitted its two parameters to the measured band gaps of 23 solids, and this crystal may have been among them."]}, "values": {"band_gap_in_mBJ_in_eV": 4.71, "excess_of_the_least_direct_gap_over_the_band_gap_in_mBJ_in_eV": 0}, "structure": {"cell": {"a": 5.121, "b": 10.196, "c": 14.788}, "sites": [["Ca", "8c", 0.1521, 0.2257, 0.1875], ["Ca", "8c", 0.241, 0.509, 0.5651], ["Si", "8c", 0.1837, 0.23, 0.4373], ["Si", "8c", 0.2272, 0.5163, 0.812], ["N", "8c", 0.0949, 0.5232, 0.2156], ["N", "8c", 0.1486, 0.7231, 0.0354], ["N", "8c", 0.1953, 0.5732, 0.4091], ["N", "8c", 0.2234, 0.1799, 0.8382]], "relaxed_in": "r²SCAN", "starting_structure": "a measured one from the Crystallography Open Database"}, "notes_on_the_results": {"notes": ["Band gap in mBJ, by VASP, on the structure that r²SCAN gave: 4.71 eV, direct, at a point near k = (0.11, 0, 0). Here k is in the reciprocal axes of the conventional cell.", "The potential's strength c, which follows from the cell's mean of |∇ρ|/ρ, is 1.33. Becke and Johnson's own potential has c = 1.", "Band gap in r²SCAN itself, by our DFT code in the ground state: 4.01 eV, direct, at Γ."]}, "run_times": {"this_calculation": ["VASP, mBJ ground state and band-edge search (64 atoms, 16 k-points): 71 min on 16 vCPUs (Intel Xeon)."]}}